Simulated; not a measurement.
{"formula": "Cs4RbU3O12", "space_group": "Im-3m", "property": "Bader charges", "method": {"name": "r²SCAN, with Bader's analysis of the density", "program": "our DFT code", "known_error": "In our tests on over 100 crystals, our DFT code's and VASP's mean charges of an element differed by 0.01 e in the median, and by about 0.3 e at most, in perchlorates, where our DFT code's match a calculation with all the electrons."}, "notes": ["Sites are numbered by element in the order of the structure's list, and are given only where an element's atoms differ by 0.05 e or more.", "A Bader charge is not an oxidation state: in a salt it's usually smaller, and in an alloy it also counts how the atoms share the space.", "Our own script averages the atoms' charges, and gives any maximum of the density on a bond between two like atoms of a non-metal or metalloid to those atoms.", "Electrons between the atoms, as in an electride, count as an atom's unless the density has a maximum there.", "The values leave out spin–orbit coupling.", "The remaining notes are on the crystal's structure and ground state.", "Without a U, r²SCAN can turn an insulating oxide or halide with moments into a metal.", "r²SCAN can give a metal moments that are too large, or that the real one lacks, and can choose the wrong order."], "caution": "The crystal's structure or ground state is in some doubt; see the notes after the results.", "structure": {"cell": {"a": 9.061}, "sites": [["Cs", "8c", 0.25, 0.25, 0.25], ["Rb", "2a", 0, 0, 0], ["U", "6b", 0, 0.5, 0.5], ["O", "12d", 0.25, 0, 0.5], ["O", "12e", 0.2951, 0, 0]], "relaxed_in": "r²SCAN", "starting_structure": "a calculated one from the Alexandria database"}, "values": {"mean_charges_e": {"Cs": 0.86, "Rb": 0.87, "U": 2.98, "O": -1.1}, "charges_of_unlike_sites_e": {"O1": -1.16, "O2": -1.05}, "mean_basin_volumes_Å3": {"Cs": 31.0, "Rb": 22.1, "U": 14.6, "O": 15.2}}, "ground_state": {"method": "r²SCAN", "program": "our DFT code", "energy_above_hull_meV_per_atom": 58, "magnetic_order": "ferromagnetic"}, "notes_on_the_results": {"notes": ["The remaining notes are on the crystal's structure and ground state.", "The ground state's Fermi level lies less than 0.1 eV below a gap of about 2.1 eV, with 1 hole between them for every 20 atoms. A functional without exact exchange, or a high symmetry, can spread out a carrier that the real crystal traps.", "The moments vanish in a run with spin–orbit coupling, so the magnetic order that is given may exist only without it."]}, "run_times": {"this_property": ["Our DFT code, r²SCAN single point with Bader charges (20 atoms, 7×7×7 k-mesh, spin-polarised): 35 s on 16 vCPUs (Intel Xeon)."]}}